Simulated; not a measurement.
{"formula": "Hf2ZrCu6", "space_group": "P6/mmm", "property": "electric field gradients and quadrupole couplings", "method": {"name": "r²SCAN", "program": "dft", "known_error": "In our tests on 74 crystals, 83 quadrupole couplings of various elements lay typically 10% from the measured ones, and within 25% four times in five, though small ones can be far off."}, "notes": ["The gradients are for atoms at rest. Vzz is the tensor's principal value of largest size. A coupling is the size of eQVzz/h, for the isotope's tabulated quadrupole moment Q (Stone, IAEA, INDC(NDS)-0833, 2021).", "Spin–orbit coupling is left out, which can move the gradients at and beside Hf. In our tests it moved some heavy elements' by next to nothing, and Bi's in Bi₂Se₃ by over half."], "caution": "Some of these results are doubtful; see the notes after them.", "structure": {"cell": {"a": 7.355, "c": 2.861}, "sites": [["Hf", "2c", "1/3", "2/3", 0], ["Zr", "1a", 0, 0, 0], ["Cu", "6k", 0.3347, 0, 0.5]], "relaxed_in": "r²SCAN", "starting_structure": "a calculated one from the Alexandria database"}, "values": {"sites": {"Hf": {"Vzz_1e21_V_per_m2": 10.5, "asymmetry": 0.0, "isotope": "177Hf", "quadrupole_coupling_size_MHz": 852, "highest_NQR_line_MHz": 183}, "Zr": {"Vzz_1e21_V_per_m2": 6.95, "asymmetry": 0.0, "isotope": "91Zr", "quadrupole_coupling_size_MHz": 29.6, "highest_NQR_line_MHz": 8.87}, "Cu": {"Vzz_1e21_V_per_m2": 6.29, "asymmetry": 0.03, "Vzz_axis": "along c", "isotope": "63Cu", "quadrupole_coupling_size_MHz": 33.4, "highest_NQR_line_MHz": 16.7}}}, "ground_state": {"method": "r²SCAN", "program": "dft", "energy_above_hull_meV_per_atom": 39, "magnetic_order": "none"}, "notes_on_the_results": {"notes": ["By Löwdin's projections, Cu's d orbitals hold 9.68 electrons, and dxy + dx²−y² − (dxz + dyz)/2 − dz² is −0.03, with z along the axis of Vzz. These counts move charge from anions to cations, so they compare only between sites with like neighbours, and to about 0.03 electron. A positive imbalance makes Vzz more positive, but uneven p orbitals, which aren't counted, often outweigh it.", "At Hf and Zr, a coarser mesh of k-points may change the gradient by up to a quarter, or by 0.04 × 10²¹ V/m² where it is small."]}, "run_times": {"this_property": ["r²SCAN single point with electric field gradients (9 atoms, 3,388 k-points): 17 s on 16 vCPUs (AMD EPYC).", "r²SCAN single point with electric field gradients (9 atoms, 1,782 k-points): 36 s on 4 vCPUs (AMD EPYC).", "r²SCAN single point (9 atoms, 833 k-points): 30 s on 4 vCPUs (AMD EPYC).", "Together these used 8.9 vCPU-minutes."]}}